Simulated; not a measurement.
{"formula": "C2H2BrN3Zn", "space_group": "P2_1/c", "property": "refractive index and optical absorption", "method": {"name": "r²SCAN+rVV10 by independent particles, moved to HSE06's gap, without excitons, local fields, phonons or spin–orbit coupling", "program": "dft", "known_error": "In our tests on 54 crystals with direct gaps over 1.2 eV, it missed the refractive index measured below the gap by 3% on average, while Abbe numbers were about a quarter too high, and absorption near the edge was often only half the measured."}, "notes": ["Local fields would lower the index and the absorption most for light polarised perpendicular to its layers. In our tests on four layered semiconductors, that index less the one within the layers was 0.2 to 0.6 too high, so a large birefringence may be half the real one, and a small one many times too small or of the wrong sign.", "The onsets rest on HSE06's gap, which is too narrow in such halides, and leave out excitons, which lower a real edge and so take back part of that error. In our tests on five, that gap lay from 1.5 eV under the measured edge of absorption to 0.3 above it.", "Coordinates of k are in the reciprocal axes of the conventional cell.", "The remaining notes are on the crystal's structure and ground state.", "The gap in r²SCAN+rVV10 is typically 20 to 30% too narrow, by our tests."], "caution": "Some of these results are doubtful; see the notes after them.", "structure": {"cell": {"a": 6.256, "b": 9.613, "c": 9.727, "beta": 115.69}, "sites": [["Zn", "4e", 0.2287, 0.0739, 0.1806], ["C", "4e", 0.0402, 0.6793, 0.7732], ["C", "4e", 0.2364, 0.2506, 0.4336], ["N", "4e", 0.0419, 0.5974, 0.6647], ["N", "4e", 0.1309, 0.2239, 0.2834], ["N", "4e", 0.137, 0.1428, 0.9691], ["H", "4e", 0.1589, 0.6667, 0.8928], ["H", "4e", 0.3814, 0.1912, 0.5164], ["Br", "4e", 0.3588, 0.5495, 0.181]], "relaxed_in": "r²SCAN+rVV10", "starting_structure": "a measured one from the Crystallography Open Database"}, "values": {"refractive_index_at_long_wavelengths": 1.7, "electronic_permittivity": 2.89, "refractive_index_at_589_nm": 1.72, "refractive_index_at_589_nm_by_polarisation": {"at 21° from a": 1.68, "along b": 1.7, "at 47° from c": 1.79}, "birefringence_at_long_wavelengths": 0.113, "birefringence_at_589_nm": 0.118, "abbe_number": 40, "onset_of_direct_absorption_at_1_per_μm_eV": 5.86, "onset_above_band_gap_eV": 0.03, "onset_of_direct_absorption_at_10_per_μm_eV": 6.25, "direct_absorption_at_589_nm_per_μm": 0, "efficiency_of_an_ideal_solar_cell_0.5_μm_thick_by_direct_absorption_percent": 0.0}, "ground_state": {"method": "r²SCAN+rVV10", "program": "dft", "energy_above_hull_meV_per_atom": 115, "magnetic_order": "none"}, "notes_on_the_results": {"notes": ["Every transition is moved up by 0.98 eV, which makes the least direct gap 5.85 eV, as in HSE06. The band gap in HSE06 is 5.83 eV, and without phonons nothing is absorbed between the two.", "The transition across r²SCAN+rVV10's least direct gap, at a point near k = (0, 0.29, 0), is weak: its Kane energy 2|p|²/m is 0.16 eV, as a mean over polarisations. The first transition at that point whose mean Kane energy is 1 eV or more lies 0.82 eV higher.", "The polarisations' onsets lie close together: their spread, from where one reaches 1 per μm to where all do, is 0.07 eV.", "Up to 13 eV, the mean ε₂, smoothed, has 5 peaks, of which the lowest in energy and the most prominent are 3.3 at 7.0 eV, 4.1 at 7.9 eV, 3.1 at 9.3 eV and 2.7 at 10.1 eV.", "Spin–orbit coupling, which is left out, narrows the band gap by 0.07 eV, and may move the onsets by as much."]}, "run_times": {"this_property": ["HSE06 single point with band energies (36 atoms, 12 k-points, bands at 10 k-points): 53 s on 16 vCPUs (AMD EPYC).", "r²SCAN+rVV10 single point with independent-particle optics, 2 runs (36 atoms, 45 k-points): 31 s (1 k-point for the optics, 69 empty bands) and 3.7 min (111 empty bands) on 16 vCPUs (AMD EPYC).", "Together these used 82 vCPU-minutes."]}}